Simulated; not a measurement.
{"material": "amorphous Al₀.₅Hf₀.₅O₁.₂₇N₀.₃₂ on GaN", "family": "amorphous insulators on GaN and silicon carbide", "design": {"channel": "GaN", "host": "Al", "guest": "Hf", "share": 0.5, "nitrogen": 0.2}, "what": "one periodic stack of amorphous Al₀.₅Hf₀.₅O₁.₂₇N₀.₃₂ and GaN(0001), with two interfaces", "formula": "Al23Ga120Hf23H18N137O64", "method": "Quenched from the melt with the learned potential PET-MAD, and partly relaxed in r²SCAN with the channel's inner planes held. The barriers use this stack's line-up, HSE06 edges for the channel, and dielectric-dependent PBE0 edges for the vibrating glass. The channel is two mirrored halves, whose backs are capped with hydrogen and face each other across a gap.", "check_against_measurements": {"summary": "Barriers for holes were compared with 18 photoemission values from three groups, mostly of simple oxides on GaN. A change of insulator within one group's values was 0.63 eV off, against 1.03 eV for predicting no change, but among the metal oxides alone it was hardly better than predicting no change. Barriers for electrons failed the same check (1.6 eV off, no better than no change), and oxynitrides, the interface's own dipole and the other properties are unchecked.", "properties": {"barrier for holes": {"bar": "missed, with an error in a change of 0.63 eV, where 0.5 was allowed and predicting no change gives 1.03", "least_change_taken_as_resolved": "0.65 eV"}}, "failed": {"barrier for electrons": "an error in a change of 1.63 eV, against a bar of 0.50 and 1.60 for predicting no change"}}, "known_limit": "Against 12 measured cases on GaN and SiC, ten of this method's conduction edges were within about 0.8 eV, as often high as low. MgO's was about 3 eV too low, and that of an oxide of Al and Ti 1.5 eV too high. So a change in the barrier for electrons between insulators was no better than predicting none.", "caveats": ["By our own rule, a cell is partly crystallised if its cations' strongest Bragg peak is over half a perfect crystal's. Glassy ones have 0.15 to 0.4 of it, and some lie between.", "The hybrid's gaps of these glasses can miss those of real films by about 2 eV either way. Silica's is 9.9 eV against a measured 8.9 (Afanas'ev and Stesmans, 2000), and MgO's barriers on GaN are 2.3 eV for holes and 0.1 for electrons, against a measured 1.2 and 2.8 (Supardan and colleagues, 2019)."], "against_photoemission": "This very pair wasn't compared. In the check's Al₂O₃ on GaN, the insulator's conduction edge over the channel's valence edge is 0.13 eV above the median of 3 series of measurements (whose values span 0.8 eV), and the barrier for holes is within 0.1 eV of the median of 2 series of measurements (whose values span 0.8 eV). In the check's Al₀.₆₄Ti₀.₃₆O₁.₆₈ on GaN, the insulator's conduction edge over the channel's valence edge is 1.55 eV above one group's measured value, and the barrier for holes is 0.66 eV above one group's measured value. In the check's HfO₂ on GaN, the barrier for holes is 0.31 eV above the median of 2 series of measurements (whose values span 1.3 eV). Nitrogen moves the valence edge, and this design may miss by another amount.", "quench_ps": 13.8, "partly_crystallised": false, "strongest_bragg_peak_of_the_cations": 0.209, "barriers_ev": {"electrons": 1.685, "holes": 0.676}, "r2scan_gap_at_one_k_point_ev": 1.943, "largest_force_left_ev_angstrom": 0.283, "structure_from_learned_potential": {"lattice_angstrom": [[9.567, 5.524, 0.0], [-9.567, 5.524, 0.0], [0.0, 0.0, 46.305]], "sites_fractional": [["Ga", 0.0051, 0.4969, 0.6076], ["Ga", 0.167, 0.8333, 0.6024], ["Ga", 0.9999, 0.0007, 0.606], ["Ga", 0.1717, 0.3334, 0.6048], ["Ga", 0.3355, 0.6673, 0.6038], ["Ga", 0.3401, 0.1674, 0.6055], ["Ga", 0.5074, 0.4982, 0.605], ["Ga", 0.6667, 0.8366, 0.6077], ["Ga", 0.4999, 0.9957, 0.6036], ["Ga", 0.6759, 0.3325, 0.6049], ["Ga", 0.8377, 0.6706, 0.6077], ["Ga", 0.8354, 0.1639, 0.6056], ["N", 0.166, 0.6641, 0.5917], ["N", 0.3354, 0.0006, 0.5906], ["N", 0.1705, 0.1644, 0.5929], ["N", 0.3404, 0.5009, 0.5916], ["N", 0.5023, 0.8309, 0.5906], ["N", 0.5066, 0.3312, 0.5914], ["N", 0.6718, 0.6709, 0.5929], ["N", 0.8341, 0.9985, 0.5919], ["N", 0.6691, 0.1634, 0.5917], ["N", 0.8406, 0.5047, 0.5936], ["N", 0.9986, 0.8343, 0.5915], ["N", 0.0021, 0.3306, 0.5918], ["Ga", 0.166, 0.6655, 0.5495], ["Ga", 0.3339, 0.0007, 0.549], ["Ga", 0.1671, 0.1659, 0.5501], ["Ga", 0.3348, 0.5002, 0.5496], ["Ga", 0.501, 0.8328, 0.5492], ["Ga", 0.5007, 0.333, 0.5495], ["Ga", 0.6678, 0.668, 0.5505], ["Ga", 0.8329, 0.9994, 0.55], ["Ga", 0.6672, 0.1662, 0.5495], ["Ga", 0.835, 0.5017, 0.5505], ["Ga", 0.9986, 0.8332, 0.5496], ["Ga", 1.0, 0.333, 0.5499], ["N", 0.0, 0.5, 0.536], ["N", 0.1667, 0.8333, 0.536], ["N", 0.0, 0.0, 0.536], ["N", 0.1667, 0.3333, 0.536], ["N", 0.3333, 0.6667, 0.536], ["N", 0.3333, 0.1667, 0.536], ["N", 0.5, 0.5, 0.536], ["N", 0.6667, 0.8333, 0.536], ["N", 0.5, 0.0, 0.536], ["N", 0.6667, 0.3333, 0.536], ["N", 0.8333, 0.6667, 0.536], ["N", 0.8333, 0.1667, 0.536], ["Ga", 0.0, 0.5, 0.4937], ["Ga", 0.1667, 0.8333, 0.4937], ["Ga", 0.0, 0.0, 0.4937], ["Ga", 0.1667, 0.3333, 0.4937], ["Ga", 0.3333, 0.6667, 0.4937], ["Ga", 0.3333, 0.1667, 0.4937], ["Ga", 0.5, 0.5, 0.4937], ["Ga", 0.6667, 0.8333, 0.4937], ["Ga", 0.5, 0.0, 0.4937], ["Ga", 0.6667, 0.3333, 0.4937], ["Ga", 0.8333, 0.6667, 0.4937], ["Ga", 0.8333, 0.1667, 0.4937], ["N", 0.1667, 0.6667, 0.4799], ["N", 0.3333, 1.0, 0.4799], ["N", 0.1667, 0.1667, 0.4799], ["N", 0.3333, 0.5, 0.4799], ["N", 0.5, 0.8333, 0.4799], ["N", 0.5, 0.3333, 0.4799], ["N", 0.6667, 0.6667, 0.4799], ["N", 0.8333, 1.0, 0.4799], ["N", 0.6667, 0.1667, 0.4799], ["N", 0.8333, 0.5, 0.4799], ["N", 0.0, 0.8333, 0.4799], ["N", 1.0, 0.3333, 0.4799], ["Ga", 0.1667, 0.6667, 0.4377], ["Ga", 0.3333, 1.0, 0.4377], ["Ga", 0.1667, 0.1667, 0.4377], ["Ga", 0.3333, 0.5, 0.4377], ["Ga", 0.5, 0.8333, 0.4377], ["Ga", 0.5, 0.3333, 0.4377], ["Ga", 0.6667, 0.6667, 0.4377], ["Ga", 0.8333, 1.0, 0.4377], ["Ga", 0.6667, 0.1667, 0.4377], ["Ga", 0.8333, 0.5, 0.4377], ["Ga", 0.0, 0.8333, 0.4377], ["Ga", 1.0, 0.3333, 0.4377], ["N", 0.0, 0.5, 0.4238], ["N", 0.1667, 0.8333, 0.4238], ["N", 0.0, 0.0, 0.4238], ["N", 0.1667, 0.3333, 0.4238], ["N", 0.3333, 0.6667, 0.4238], ["N", 0.3333, 0.1667, 0.4238], ["N", 0.5, 0.5, 0.4238], ["N", 0.6667, 0.8333, 0.4238], ["N", 0.5, 0.0, 0.4238], ["N", 0.6667, 0.3333, 0.4238], ["N", 0.8333, 0.6667, 0.4238], ["N", 0.8333, 0.1667, 0.4238], ["Ga", 0.0, 0.5, 0.3816], ["Ga", 0.1667, 0.8333, 0.3816], ["Ga", 0.0, 0.0, 0.3816], ["Ga", 0.1667, 0.3333, 0.3816], ["Ga", 0.3333, 0.6667, 0.3816], ["Ga", 0.3333, 0.1667, 0.3816], ["Ga", 0.5, 0.5, 0.3816], ["Ga", 0.6667, 0.8333, 0.3816], ["Ga", 0.5, 0.0, 0.3816], ["Ga", 0.6667, 0.3333, 0.3816], ["Ga", 0.8333, 0.6667, 0.3816], ["Ga", 0.8333, 0.1667, 0.3816], ["N", 0.1667, 0.6667, 0.3678], ["N", 0.3333, 1.0, 0.3678], ["N", 0.1667, 0.1667, 0.3678], ["N", 0.3333, 0.5, 0.3678], ["N", 0.5, 0.8333, 0.3678], ["N", 0.5, 0.3333, 0.3678], ["N", 0.6667, 0.6667, 0.3678], ["N", 0.8333, 1.0, 0.3678], ["N", 0.6667, 0.1667, 0.3678], ["N", 0.8333, 0.5, 0.3678], ["N", 0.0, 0.8333, 0.3678], ["N", 1.0, 0.3333, 0.3678], ["H", 0.3333, 1.0, 0.3457], ["H", 0.1667, 0.1667, 0.3457], ["H", 0.3333, 0.5, 0.3457], ["H", 0.5, 0.8333, 0.3457], ["H", 0.6667, 0.6667, 0.3457], ["H", 0.6667, 0.1667, 0.3457], ["H", 0.8333, 0.5, 0.3457], ["H", 0.0, 0.8333, 0.3457], ["H", 1.0, 0.3333, 0.3457], ["Ga", 0.0046, 0.5065, 0.0012], ["Ga", 0.1712, 0.8373, 0.0011], ["Ga", 0.9985, 0.9962, 0.9984], ["Ga", 0.1646, 0.3325, 0.9995], ["Ga", 0.3322, 0.6673, 0.0], ["Ga", 0.3342, 0.1683, 0.0021], ["Ga", 0.4989, 0.5015, 0.9971], ["Ga", 0.6659, 0.8354, 0.9997], ["Ga", 0.5012, 0.0014, 0.0013], ["Ga", 0.6701, 0.3326, 0.0021], ["Ga", 0.8266, 0.6655, 0.0007], ["Ga", 0.8354, 0.1673, 0.001], ["N", 0.1684, 0.6701, 0.0147], ["N", 0.3363, 0.0034, 0.0147], ["N", 0.1651, 0.1653, 0.014], ["N", 0.3334, 0.4999, 0.0133], ["N", 0.4974, 0.8337, 0.0141], ["N", 0.5026, 0.3365, 0.0131], ["N", 0.6614, 0.6663, 0.0141], ["N", 0.8358, 0.0013, 0.0139], ["N", 0.668, 0.166, 0.0148], ["N", 0.8347, 0.5024, 0.014], ["N", 0.9998, 0.8302, 0.0136], ["N", 0.9996, 0.3363, 0.0137], ["Ga", 0.1674, 0.6672, 0.0565], ["Ga", 0.3339, 0.0003, 0.0567], ["Ga", 0.1657, 0.1662, 0.056], ["Ga", 0.3339, 0.4999, 0.0555], ["Ga", 0.4996, 0.8329, 0.0561], ["Ga", 0.5004, 0.3348, 0.0559], ["Ga", 0.6653, 0.6663, 0.0559], ["Ga", 0.834, 0.9998, 0.0559], ["Ga", 0.6669, 0.1663, 0.0567], ["Ga", 0.834, 0.5011, 0.0564], ["Ga", 0.9999, 0.8332, 0.0558], ["Ga", 0.0005, 0.3336, 0.0561], ["N", 0.0, 0.5, 0.0699], ["N", 0.1667, 0.8333, 0.0699], ["N", 0.0, 0.0, 0.0699], ["N", 0.1667, 0.3333, 0.0699], ["N", 0.3333, 0.6667, 0.0699], ["N", 0.3333, 0.1667, 0.0699], ["N", 0.5, 0.5, 0.0699], ["N", 0.6667, 0.8333, 0.0699], ["N", 0.5, 0.0, 0.0699], ["N", 0.6667, 0.3333, 0.0699], ["N", 0.8333, 0.6667, 0.0699], ["N", 0.8333, 0.1667, 0.0699], ["Ga", 0.0, 0.5, 0.1122], ["Ga", 0.1667, 0.8333, 0.1122], ["Ga", 0.0, 0.0, 0.1122], ["Ga", 0.1667, 0.3333, 0.1122], ["Ga", 0.3333, 0.6667, 0.1122], ["Ga", 0.3333, 0.1667, 0.1122], ["Ga", 0.5, 0.5, 0.1122], ["Ga", 0.6667, 0.8333, 0.1122], ["Ga", 0.5, 0.0, 0.1122], ["Ga", 0.6667, 0.3333, 0.1122], ["Ga", 0.8333, 0.6667, 0.1122], ["Ga", 0.8333, 0.1667, 0.1122], ["N", 0.1667, 0.6667, 0.126], ["N", 0.3333, 1.0, 0.126], ["N", 0.1667, 0.1667, 0.126], ["N", 0.3333, 0.5, 0.126], ["N", 0.5, 0.8333, 0.126], ["N", 0.5, 0.3333, 0.126], ["N", 0.6667, 0.6667, 0.126], ["N", 0.8333, 1.0, 0.126], ["N", 0.6667, 0.1667, 0.126], ["N", 0.8333, 0.5, 0.126], ["N", 0.0, 0.8333, 0.126], ["N", 1.0, 0.3333, 0.126], ["Ga", 0.1667, 0.6667, 0.1683], ["Ga", 0.3333, 1.0, 0.1683], ["Ga", 0.1667, 0.1667, 0.1683], ["Ga", 0.3333, 0.5, 0.1683], ["Ga", 0.5, 0.8333, 0.1683], ["Ga", 0.5, 0.3333, 0.1683], ["Ga", 0.6667, 0.6667, 0.1683], ["Ga", 0.8333, 1.0, 0.1683], ["Ga", 0.6667, 0.1667, 0.1683], ["Ga", 0.8333, 0.5, 0.1683], ["Ga", 0.0, 0.8333, 0.1683], ["Ga", 1.0, 0.3333, 0.1683], ["N", 0.0, 0.5, 0.1821], ["N", 0.1667, 0.8333, 0.1821], ["N", 0.0, 0.0, 0.1821], ["N", 0.1667, 0.3333, 0.1821], ["N", 0.3333, 0.6667, 0.1821], ["N", 0.3333, 0.1667, 0.1821], ["N", 0.5, 0.5, 0.1821], ["N", 0.6667, 0.8333, 0.1821], ["N", 0.5, 0.0, 0.1821], ["N", 0.6667, 0.3333, 0.1821], ["N", 0.8333, 0.6667, 0.1821], ["N", 0.8333, 0.1667, 0.1821], ["Ga", 0.0, 0.5, 0.2244], ["Ga", 0.1667, 0.8333, 0.2244], ["Ga", 0.0, 0.0, 0.2244], ["Ga", 0.1667, 0.3333, 0.2244], ["Ga", 0.3333, 0.6667, 0.2244], ["Ga", 0.3333, 0.1667, 0.2244], ["Ga", 0.5, 0.5, 0.2244], ["Ga", 0.6667, 0.8333, 0.2244], ["Ga", 0.5, 0.0, 0.2244], ["Ga", 0.6667, 0.3333, 0.2244], ["Ga", 0.8333, 0.6667, 0.2244], ["Ga", 0.8333, 0.1667, 0.2244], ["N", 0.1667, 0.6667, 0.2382], ["N", 0.3333, 1.0, 0.2382], ["N", 0.1667, 0.1667, 0.2382], ["N", 0.3333, 0.5, 0.2382], ["N", 0.5, 0.8333, 0.2382], ["N", 0.5, 0.3333, 0.2382], ["N", 0.6667, 0.6667, 0.2382], ["N", 0.8333, 1.0, 0.2382], ["N", 0.6667, 0.1667, 0.2382], ["N", 0.8333, 0.5, 0.2382], ["N", 0.0, 0.8333, 0.2382], ["N", 1.0, 0.3333, 0.2382], ["H", 0.3333, 1.0, 0.2602], ["H", 0.1667, 0.1667, 0.2602], ["H", 0.3333, 0.5, 0.2602], ["H", 0.5, 0.8333, 0.2602], ["H", 0.6667, 0.6667, 0.2602], ["H", 0.6667, 0.1667, 0.2602], ["H", 0.8333, 0.5, 0.2602], ["H", 0.0, 0.8333, 0.2602], ["H", 1.0, 0.3333, 0.2602], ["O", 0.1556, 0.8596, 0.6412], ["O", 0.9351, 0.7394, 0.7984], ["N", 0.1605, 0.3198, 0.9591], ["O", 0.2132, 0.8456, 0.9614], ["O", 0.1875, 0.4909, 0.7455], ["Hf", 0.8683, 0.6463, 0.8914], ["Hf", 0.0216, 0.6357, 0.8282], ["Al", 0.7929, 0.118, 0.8843], ["O", 0.4843, 0.1441, 0.6937], ["O", 0.5897, 0.352, 0.7535], ["O", 0.3116, 0.8362, 0.9117], ["O", 0.8942, 0.0709, 0.8654], ["Al", 0.2995, 0.4356, 0.8299], ["Hf", 0.1693, 0.1565, 0.9414], ["N", 0.7904, 0.8441, 0.6987], ["Hf", 0.3386, 0.2158, 0.8794], ["O", 0.7208, 0.189, 0.8576], ["Al", 0.783, 0.9857, 0.7234], ["N", 0.5475, 0.2474, 0.822], ["O", 0.1354, 0.7805, 0.753], ["N", 0.4666, 0.6505, 0.9064], ["O", 0.379, 0.606, 0.8494], ["O", 0.7103, 0.3273, 0.6448], ["Hf", 0.5911, 0.3913, 0.9332], ["O", 0.278, 0.3876, 0.701], ["O", 0.2617, 0.4992, 0.7973], ["O", 0.273, 0.3078, 0.9079], ["O", 0.8138, 0.1715, 0.9602], ["O", 0.8944, 0.2966, 0.8982], ["O", 0.4776, 0.2149, 0.9108], ["Hf", 0.1575, 0.1801, 0.7856], ["Al", 0.1668, 0.931, 0.8736], ["Hf", 0.6002, 0.8989, 0.7747], ["Al", 0.7054, 0.4472, 0.7227], ["N", 0.4908, 0.5687, 0.7484], ["Al", 0.4801, 0.8138, 0.6627], ["O", 0.9793, 0.9898, 0.6471], ["O", 0.8018, 0.6737, 0.961], ["Al", 0.8985, 0.8712, 0.786], ["O", 0.3976, 0.7609, 0.7686], ["O", 0.9894, 0.0192, 0.8079], ["Hf", 0.3278, 0.9858, 0.6673], ["O", 0.3341, 0.156, 0.9608], ["Al", 0.6673, 0.0095, 0.9465], ["Hf", 0.6137, 0.4479, 0.8344], ["O", 0.7941, 0.489, 0.8559], ["Hf", 0.1803, 0.9787, 0.7342], ["O", 0.6234, 0.5269, 0.9007], ["Al", 0.8429, 0.0062, 0.6663], ["O", 0.0158, 0.5208, 0.9599], ["N", 0.0287, 0.7611, 0.8643], ["Hf", 0.4588, 0.2, 0.7822], ["Al", 0.3495, 0.5791, 0.7639], ["O", 0.5569, 0.4899, 0.6431], ["Hf", 0.5248, 0.0653, 0.8411], ["N", 0.1466, 0.9333, 0.6928], ["Al", 0.1621, 0.6822, 0.9391], ["Hf", 0.5601, 0.3263, 0.6683], ["O", 0.5034, 0.8732, 0.8585], ["Hf", 0.6685, 0.677, 0.6694], ["O", 0.1555, 0.0771, 0.8594], ["N", 0.9936, 0.5298, 0.7875], ["O", 0.4609, 0.639, 0.6844], ["O", 0.5178, 0.0208, 0.96], ["Al", 0.5064, 0.5567, 0.8779], ["O", 0.3821, 0.1715, 0.6455], ["O", 0.181, 0.1671, 0.741], ["Hf", 0.8788, 0.3148, 0.6736], ["Al", 0.9594, 0.6517, 0.7673], ["O", 0.4644, 0.953, 0.6421], ["Al", 0.4991, 0.0216, 0.7172], ["O", 0.4983, 0.0064, 0.7971], ["O", 0.0362, 0.2606, 0.7689], ["O", 0.3611, 0.3068, 0.7909], ["O", 0.0602, 0.4168, 0.6961], ["O", 0.8398, 0.1511, 0.646], ["Al", 0.089, 0.4419, 0.779], ["N", 0.6594, 0.8475, 0.6492], ["O", 0.6363, 0.0097, 0.7342], ["Hf", 0.8704, 0.3563, 0.9386], ["O", 0.6419, 0.6698, 0.8542], ["Al", 0.5618, 0.7636, 0.8418], ["O", 0.6457, 0.8584, 0.812], ["O", 0.6946, 0.3378, 0.9617], ["N", 0.0129, 0.9811, 0.9582], ["O", 0.3909, 0.0236, 0.7455], ["O", 0.6701, 0.0247, 0.9098], ["Hf", 0.2292, 0.4956, 0.669], ["Al", 0.9489, 0.8113, 0.9421], ["Hf", 0.3465, 0.7108, 0.8855], ["O", 0.7581, 0.3574, 0.6998], ["O", 0.64, 0.5513, 0.8002], ["N", 0.6567, 0.8519, 0.9599], ["O", 0.7915, 0.4521, 0.9141], ["Al", 0.8258, 0.7835, 0.7327], ["O", 0.4175, 0.8809, 0.6924], ["Al", 0.0198, 0.8635, 0.6623], ["O", 0.2965, 0.6455, 0.9604], ["Hf", 0.3587, 0.0065, 0.9351], ["O", 0.0186, 0.7136, 0.9241], ["N", 0.4215, 0.395, 0.8544], ["Hf", 0.3002, 0.4922, 0.9364], ["Hf", 0.6428, 0.7018, 0.9351], ["O", 0.3302, 0.6737, 0.644], ["O", 0.0202, 0.4776, 0.8492], ["O", 0.2233, 0.7747, 0.8203], ["Al", 0.4525, 0.5124, 0.7113], ["O", 0.8552, 0.7084, 0.6494], ["N", 0.5961, 0.4848, 0.6977], ["Hf", 0.0944, 0.2884, 0.724], ["O", 0.1442, 0.2692, 0.8268], ["O", 0.3567, 0.0319, 0.8638], ["Al", 0.0267, 0.1036, 0.8429], ["O", 0.2029, 0.3522, 0.6434], ["Hf", 0.2863, 0.859, 0.7829], ["Al", 0.8602, 0.3689, 0.8653], ["O", 0.2484, 0.0358, 0.7856], ["N", 0.7631, 0.8782, 0.7587], ["O", 0.832, 0.7874, 0.9119], ["N", 0.499, 0.5017, 0.9548], ["N", 0.9024, 0.1387, 0.7011], ["O", 0.9898, 0.8976, 0.7513], ["N", 0.8005, 0.6113, 0.7442], ["Al", 0.6156, 0.5279, 0.7639], ["O", 0.1861, 0.5658, 0.9114], ["O", 0.0215, 0.469, 0.6467], ["O", 0.2059, 0.0229, 0.9095]]}, "structure_after_r2scan": {"lattice_angstrom": [[9.567, 5.524, 0.0], [-9.567, 5.524, 0.0], [0.0, 0.0, 46.305]], "sites_fractional": [["Ga", 0.0036, 0.4977, 0.6078], ["Ga", 0.1662, 0.835, 0.6032], ["Ga", 0.999, 0.0021, 0.6065], ["Ga", 0.171, 0.3348, 0.6053], ["Ga", 0.3342, 0.6686, 0.6042], ["Ga", 0.3399, 0.1687, 0.606], ["Ga", 0.5071, 0.4996, 0.6055], ["Ga", 0.6657, 0.8383, 0.6079], ["Ga", 0.4986, 0.9965, 0.6044], ["Ga", 0.674, 0.3333, 0.6055], ["Ga", 0.8368, 0.6718, 0.608], ["Ga", 0.8349, 0.1654, 0.6061], ["N", 0.165, 0.6657, 0.592], ["N", 0.3347, 0.0018, 0.5909], ["N", 0.1702, 0.1659, 0.5933], ["N", 0.3398, 0.5023, 0.592], ["N", 0.501, 0.8321, 0.5908], ["N", 0.5059, 0.3326, 0.5916], ["N", 0.6714, 0.6722, 0.5931], ["N", 0.8339, 0.0002, 0.5921], ["N", 0.6681, 0.1644, 0.5921], ["N", 0.8392, 0.5053, 0.5938], ["N", 0.998, 0.8356, 0.5918], ["N", 0.0018, 0.3319, 0.592], ["Ga", 0.1659, 0.6658, 0.5498], ["Ga", 0.3339, 0.0008, 0.5494], ["Ga", 0.167, 0.1661, 0.5504], ["Ga", 0.3347, 0.5004, 0.5499], ["Ga", 0.5008, 0.8331, 0.5494], ["Ga", 0.5007, 0.3331, 0.5498], ["Ga", 0.6679, 0.6683, 0.5507], ["Ga", 0.833, 0.9996, 0.5502], ["Ga", 0.667, 0.1662, 0.5499], ["Ga", 0.8348, 0.5018, 0.5507], ["Ga", 0.9985, 0.8334, 0.5499], ["Ga", 0.9999, 0.3331, 0.5501], ["N", 0.0, 0.5, 0.536], ["N", 0.1667, 0.8333, 0.536], ["N", 0.0, 0.0, 0.536], ["N", 0.1667, 0.3333, 0.536], ["N", 0.3333, 0.6667, 0.536], ["N", 0.3333, 0.1667, 0.536], ["N", 0.5, 0.5, 0.536], ["N", 0.6667, 0.8333, 0.536], ["N", 0.5, 0.0, 0.536], ["N", 0.6667, 0.3333, 0.536], ["N", 0.8333, 0.6667, 0.536], ["N", 0.8333, 0.1667, 0.536], ["Ga", 0.0, 0.5, 0.4937], ["Ga", 0.1667, 0.8333, 0.4937], ["Ga", 0.0, 0.0, 0.4937], ["Ga", 0.1667, 0.3333, 0.4937], ["Ga", 0.3333, 0.6667, 0.4937], ["Ga", 0.3333, 0.1667, 0.4937], ["Ga", 0.5, 0.5, 0.4937], ["Ga", 0.6667, 0.8333, 0.4937], ["Ga", 0.5, 0.0, 0.4937], ["Ga", 0.6667, 0.3333, 0.4937], ["Ga", 0.8333, 0.6667, 0.4937], ["Ga", 0.8333, 0.1667, 0.4937], ["N", 0.1667, 0.6667, 0.4799], ["N", 0.3333, 1.0, 0.4799], ["N", 0.1667, 0.1667, 0.4799], ["N", 0.3333, 0.5, 0.4799], ["N", 0.5, 0.8333, 0.4799], ["N", 0.5, 0.3333, 0.4799], ["N", 0.6667, 0.6667, 0.4799], ["N", 0.8333, 1.0, 0.4799], ["N", 0.6667, 0.1667, 0.4799], ["N", 0.8333, 0.5, 0.4799], ["N", 0.0, 0.8333, 0.4799], ["N", 1.0, 0.3333, 0.4799], ["Ga", 0.1667, 0.6667, 0.4377], ["Ga", 0.3333, 1.0, 0.4377], ["Ga", 0.1667, 0.1667, 0.4377], ["Ga", 0.3333, 0.5, 0.4377], ["Ga", 0.5, 0.8333, 0.4377], ["Ga", 0.5, 0.3333, 0.4377], ["Ga", 0.6667, 0.6667, 0.4377], ["Ga", 0.8333, 1.0, 0.4377], ["Ga", 0.6667, 0.1667, 0.4377], ["Ga", 0.8333, 0.5, 0.4377], ["Ga", 0.0, 0.8333, 0.4377], ["Ga", 1.0, 0.3333, 0.4377], ["N", 0.0, 0.5, 0.4238], ["N", 0.1667, 0.8333, 0.4238], ["N", 0.0, 0.0, 0.4238], ["N", 0.1667, 0.3333, 0.4238], ["N", 0.3333, 0.6667, 0.4238], ["N", 0.3333, 0.1667, 0.4238], ["N", 0.5, 0.5, 0.4238], ["N", 0.6667, 0.8333, 0.4238], ["N", 0.5, 0.0, 0.4238], ["N", 0.6667, 0.3333, 0.4238], ["N", 0.8333, 0.6667, 0.4238], ["N", 0.8333, 0.1667, 0.4238], ["Ga", 0.0, 0.5, 0.3816], ["Ga", 0.1667, 0.8333, 0.3816], ["Ga", 0.0, 0.0, 0.3816], ["Ga", 0.1667, 0.3333, 0.3816], ["Ga", 0.3333, 0.6667, 0.3816], ["Ga", 0.3333, 0.1667, 0.3816], ["Ga", 0.5, 0.5, 0.3816], ["Ga", 0.6667, 0.8333, 0.3816], ["Ga", 0.5, 0.0, 0.3816], ["Ga", 0.6667, 0.3333, 0.3816], ["Ga", 0.8333, 0.6667, 0.3816], ["Ga", 0.8333, 0.1667, 0.3816], ["N", 0.1667, 0.6667, 0.3678], ["N", 0.3333, 1.0, 0.3678], ["N", 0.1667, 0.1667, 0.3678], ["N", 0.3333, 0.5, 0.3678], ["N", 0.5, 0.8333, 0.3678], ["N", 0.5, 0.3333, 0.3678], ["N", 0.6667, 0.6667, 0.3678], ["N", 0.8333, 1.0, 0.3678], ["N", 0.6667, 0.1667, 0.3678], ["N", 0.8333, 0.5, 0.3678], ["N", 0.0, 0.8333, 0.3678], ["N", 1.0, 0.3333, 0.3678], ["H", 0.3333, 1.0, 0.3457], ["H", 0.1667, 0.1667, 0.3457], ["H", 0.3333, 0.5, 0.3457], ["H", 0.5, 0.8333, 0.3457], ["H", 0.6667, 0.6667, 0.3457], ["H", 0.6667, 0.1667, 0.3457], ["H", 0.8333, 0.5, 0.3457], ["H", 0.0, 0.8333, 0.3457], ["H", 1.0, 0.3333, 0.3457], ["Ga", 0.002, 0.5038, 0.0003], ["Ga", 0.1683, 0.8348, 0.0001], ["Ga", 0.997, 0.9938, 0.9983], ["Ga", 0.1615, 0.3297, 0.9986], ["Ga", 0.3291, 0.6661, 0.0003], ["Ga", 0.3328, 0.1675, 0.0015], ["Ga", 0.4954, 0.5025, 0.9989], ["Ga", 0.6637, 0.834, 0.9996], ["Ga", 0.4983, 0.9998, 0.001], ["Ga", 0.6679, 0.3334, 1.0], ["Ga", 0.8249, 0.6652, 0.0009], ["Ga", 0.8322, 0.166, 0.0005], ["N", 0.1647, 0.668, 0.0144], ["N", 0.3332, 0.0018, 0.0141], ["N", 0.1644, 0.1641, 0.0137], ["N", 0.3281, 0.4981, 0.0138], ["N", 0.4951, 0.8327, 0.0142], ["N", 0.5014, 0.3356, 0.0129], ["N", 0.6603, 0.6665, 0.0147], ["N", 0.8344, 0.001, 0.0136], ["N", 0.6652, 0.1672, 0.0141], ["N", 0.8323, 0.5001, 0.0133], ["N", 0.9985, 0.8285, 0.0138], ["N", 0.9973, 0.3342, 0.0133], ["Ga", 0.1666, 0.667, 0.0563], ["Ga", 0.3333, 0.0, 0.0563], ["Ga", 0.1657, 0.1663, 0.0557], ["Ga", 0.3327, 0.4996, 0.0557], ["Ga", 0.4994, 0.8328, 0.056], ["Ga", 0.5006, 0.3344, 0.0557], ["Ga", 0.6654, 0.6667, 0.0562], ["Ga", 0.8339, 1.0, 0.0557], ["Ga", 0.6667, 0.1669, 0.0562], ["Ga", 0.8335, 0.5004, 0.0559], ["Ga", 0.0, 0.833, 0.0558], ["Ga", 0.0002, 0.3335, 0.0558], ["N", 0.0, 0.5, 0.0699], ["N", 0.1667, 0.8333, 0.0699], ["N", 0.0, 0.0, 0.0699], ["N", 0.1667, 0.3333, 0.0699], ["N", 0.3333, 0.6667, 0.0699], ["N", 0.3333, 0.1667, 0.0699], ["N", 0.5, 0.5, 0.0699], ["N", 0.6667, 0.8333, 0.0699], ["N", 0.5, 0.0, 0.0699], ["N", 0.6667, 0.3333, 0.0699], ["N", 0.8333, 0.6667, 0.0699], ["N", 0.8333, 0.1667, 0.0699], ["Ga", 0.0, 0.5, 0.1122], ["Ga", 0.1667, 0.8333, 0.1122], ["Ga", 0.0, 0.0, 0.1122], ["Ga", 0.1667, 0.3333, 0.1122], ["Ga", 0.3333, 0.6667, 0.1122], ["Ga", 0.3333, 0.1667, 0.1122], ["Ga", 0.5, 0.5, 0.1122], ["Ga", 0.6667, 0.8333, 0.1122], ["Ga", 0.5, 0.0, 0.1122], ["Ga", 0.6667, 0.3333, 0.1122], ["Ga", 0.8333, 0.6667, 0.1122], ["Ga", 0.8333, 0.1667, 0.1122], ["N", 0.1667, 0.6667, 0.126], ["N", 0.3333, 1.0, 0.126], ["N", 0.1667, 0.1667, 0.126], ["N", 0.3333, 0.5, 0.126], ["N", 0.5, 0.8333, 0.126], ["N", 0.5, 0.3333, 0.126], ["N", 0.6667, 0.6667, 0.126], ["N", 0.8333, 1.0, 0.126], ["N", 0.6667, 0.1667, 0.126], ["N", 0.8333, 0.5, 0.126], ["N", 0.0, 0.8333, 0.126], ["N", 1.0, 0.3333, 0.126], ["Ga", 0.1667, 0.6667, 0.1683], ["Ga", 0.3333, 1.0, 0.1683], ["Ga", 0.1667, 0.1667, 0.1683], ["Ga", 0.3333, 0.5, 0.1683], ["Ga", 0.5, 0.8333, 0.1683], ["Ga", 0.5, 0.3333, 0.1683], ["Ga", 0.6667, 0.6667, 0.1683], ["Ga", 0.8333, 1.0, 0.1683], ["Ga", 0.6667, 0.1667, 0.1683], ["Ga", 0.8333, 0.5, 0.1683], ["Ga", 0.0, 0.8333, 0.1683], ["Ga", 1.0, 0.3333, 0.1683], ["N", 0.0, 0.5, 0.1821], ["N", 0.1667, 0.8333, 0.1821], ["N", 0.0, 0.0, 0.1821], ["N", 0.1667, 0.3333, 0.1821], ["N", 0.3333, 0.6667, 0.1821], ["N", 0.3333, 0.1667, 0.1821], ["N", 0.5, 0.5, 0.1821], ["N", 0.6667, 0.8333, 0.1821], ["N", 0.5, 0.0, 0.1821], ["N", 0.6667, 0.3333, 0.1821], ["N", 0.8333, 0.6667, 0.1821], ["N", 0.8333, 0.1667, 0.1821], ["Ga", 0.0, 0.5, 0.2244], ["Ga", 0.1667, 0.8333, 0.2244], ["Ga", 0.0, 0.0, 0.2244], ["Ga", 0.1667, 0.3333, 0.2244], ["Ga", 0.3333, 0.6667, 0.2244], ["Ga", 0.3333, 0.1667, 0.2244], ["Ga", 0.5, 0.5, 0.2244], ["Ga", 0.6667, 0.8333, 0.2244], ["Ga", 0.5, 0.0, 0.2244], ["Ga", 0.6667, 0.3333, 0.2244], ["Ga", 0.8333, 0.6667, 0.2244], ["Ga", 0.8333, 0.1667, 0.2244], ["N", 0.1667, 0.6667, 0.2382], ["N", 0.3333, 1.0, 0.2382], ["N", 0.1667, 0.1667, 0.2382], ["N", 0.3333, 0.5, 0.2382], ["N", 0.5, 0.8333, 0.2382], ["N", 0.5, 0.3333, 0.2382], ["N", 0.6667, 0.6667, 0.2382], ["N", 0.8333, 1.0, 0.2382], ["N", 0.6667, 0.1667, 0.2382], ["N", 0.8333, 0.5, 0.2382], ["N", 0.0, 0.8333, 0.2382], ["N", 1.0, 0.3333, 0.2382], ["H", 0.3333, 1.0, 0.2602], ["H", 0.1667, 0.1667, 0.2602], ["H", 0.3333, 0.5, 0.2602], ["H", 0.5, 0.8333, 0.2602], ["H", 0.6667, 0.6667, 0.2602], ["H", 0.6667, 0.1667, 0.2602], ["H", 0.8333, 0.5, 0.2602], ["H", 0.0, 0.8333, 0.2602], ["H", 1.0, 0.3333, 0.2602], ["O", 0.1538, 0.8649, 0.6418], ["O", 0.9201, 0.7335, 0.7992], ["N", 0.157, 0.3111, 0.9581], ["O", 0.2101, 0.839, 0.9605], ["O", 0.1689, 0.4827, 0.7462], ["Hf", 0.8602, 0.6426, 0.8894], ["Hf", 0.0067, 0.6203, 0.829], ["Al", 0.7829, 0.1052, 0.8845], ["O", 0.479, 0.1444, 0.6951], ["O", 0.5746, 0.3625, 0.7536], ["O", 0.3077, 0.8251, 0.9096], ["O", 0.8761, 0.0496, 0.8649], ["Al", 0.3013, 0.4196, 0.8273], ["Hf", 0.1662, 0.1493, 0.9402], ["N", 0.7929, 0.8501, 0.6986], ["Hf", 0.3453, 0.2019, 0.8777], ["O", 0.7162, 0.1901, 0.86], ["Al", 0.7745, 0.9867, 0.7243], ["N", 0.5407, 0.2373, 0.8208], ["O", 0.1289, 0.7828, 0.7554], ["N", 0.4598, 0.6373, 0.9061], ["O", 0.3805, 0.5932, 0.848], ["O", 0.7039, 0.3275, 0.6454], ["Hf", 0.5255, 0.356, 0.9362], ["O", 0.2732, 0.3999, 0.7026], ["O", 0.2451, 0.4883, 0.7975], ["O", 0.3174, 0.3113, 0.9115], ["O", 0.8041, 0.1686, 0.9601], ["O", 0.8984, 0.2716, 0.9007], ["O", 0.4769, 0.1883, 0.9091], ["Hf", 0.1402, 0.172, 0.7863], ["Al", 0.1604, 0.9242, 0.8727], ["Hf", 0.5796, 0.8648, 0.7741], ["Al", 0.6971, 0.4532, 0.7236], ["N", 0.488, 0.5923, 0.7496], ["Al", 0.4746, 0.8131, 0.6636], ["O", 0.976, 0.9925, 0.6475], ["O", 0.7991, 0.6753, 0.9619], ["Al", 0.8845, 0.8659, 0.7871], ["O", 0.3701, 0.75, 0.7687], ["O", 0.9788, 0.0131, 0.8091], ["Hf", 0.3256, 0.9886, 0.6681], ["O", 0.3445, 0.1677, 0.9595], ["Al", 0.6609, 0.0042, 0.9461], ["Hf", 0.6116, 0.4419, 0.8333], ["O", 0.7937, 0.4937, 0.8525], ["Hf", 0.1766, 0.98, 0.7354], ["O", 0.6112, 0.5006, 0.9051], ["Al", 0.8384, 0.0077, 0.6671], ["O", 0.008, 0.5117, 0.9591], ["N", 0.0195, 0.7578, 0.8636], ["Hf", 0.4455, 0.2087, 0.7822], ["Al", 0.3294, 0.5731, 0.7646], ["O", 0.5576, 0.4934, 0.6434], ["Hf", 0.5273, 0.0594, 0.8406], ["N", 0.1427, 0.9347, 0.6938], ["Al", 0.1535, 0.6753, 0.9376], ["Hf", 0.5564, 0.3301, 0.6697], ["O", 0.5062, 0.8613, 0.8583], ["Hf", 0.6671, 0.6816, 0.6699], ["O", 0.1508, 0.0755, 0.8608], ["N", 0.9763, 0.5206, 0.7882], ["O", 0.4602, 0.6498, 0.6847], ["O", 0.5114, 0.0137, 0.9602], ["Al", 0.5031, 0.5365, 0.88], ["O", 0.3819, 0.175, 0.646], ["O", 0.179, 0.1712, 0.7417], ["Hf", 0.8691, 0.3144, 0.6741], ["Al", 0.9515, 0.651, 0.7686], ["O", 0.4603, 0.9534, 0.6427], ["Al", 0.4906, 0.0195, 0.719], ["O", 0.4981, 0.9833, 0.7991], ["O", 0.0199, 0.2518, 0.769], ["O", 0.3459, 0.3117, 0.7941], ["O", 0.049, 0.4141, 0.6963], ["O", 0.8365, 0.1531, 0.6463], ["Al", 0.0712, 0.4313, 0.7801], ["N", 0.6555, 0.8498, 0.6494], ["O", 0.6218, 0.9967, 0.7354], ["Hf", 0.8599, 0.3511, 0.9369], ["O", 0.6443, 0.6549, 0.8578], ["Al", 0.5634, 0.747, 0.8426], ["O", 0.6349, 0.8209, 0.8102], ["O", 0.6805, 0.3445, 0.958], ["N", 0.0201, 0.9751, 0.9587], ["O", 0.3873, 0.0301, 0.7474], ["O", 0.6552, 0.0136, 0.9096], ["Hf", 0.2187, 0.4967, 0.6693], ["Al", 0.9439, 0.8047, 0.9415], ["Hf", 0.3406, 0.6949, 0.8831], ["O", 0.7472, 0.3625, 0.7], ["O", 0.6189, 0.546, 0.8006], ["N", 0.6544, 0.8483, 0.9598], ["O", 0.8278, 0.4485, 0.9037], ["Al", 0.8296, 0.7919, 0.7329], ["O", 0.4104, 0.8817, 0.6932], ["Al", 0.0167, 0.8667, 0.663], ["O", 0.2905, 0.6412, 0.961], ["Hf", 0.3581, 0.993, 0.9324], ["O", 0.0116, 0.7076, 0.9236], ["N", 0.4205, 0.3831, 0.8547], ["Hf", 0.297, 0.4929, 0.9372], ["Hf", 0.639, 0.6944, 0.9359], ["O", 0.3239, 0.6747, 0.6443], ["O", 0.0152, 0.4747, 0.8525], ["O", 0.2109, 0.7662, 0.8214], ["Al", 0.4484, 0.5268, 0.7123], ["O", 0.8535, 0.7111, 0.6496], ["N", 0.5876, 0.4917, 0.6987], ["Hf", 0.0857, 0.2878, 0.7245], ["O", 0.1338, 0.2613, 0.8278], ["O", 0.3502, 0.0192, 0.8619], ["Al", 0.0179, 0.0961, 0.844], ["O", 0.1991, 0.3549, 0.6442], ["Hf", 0.2802, 0.86, 0.7854], ["Al", 0.8588, 0.3713, 0.8713], ["O", 0.2428, 0.0407, 0.7871], ["N", 0.763, 0.8816, 0.7585], ["O", 0.8239, 0.7805, 0.9122], ["N", 0.4867, 0.5042, 0.9576], ["N", 0.8897, 0.1391, 0.7014], ["O", 0.989, 0.9041, 0.7529], ["N", 0.795, 0.6168, 0.7447], ["Al", 0.6102, 0.5418, 0.7639], ["O", 0.1828, 0.5598, 0.9112], ["O", 0.016, 0.4691, 0.6469], ["O", 0.2031, 0.0144, 0.9091]]}, "definitions": "The barrier for holes is the channel's valence edge less the insulator's, and that for electrons is the insulator's conduction edge less the channel's. By our own rule, the glass's valence edge passes over one filled level for every 20 anions, which in oxides usually puts it 0.2 to 0.7 eV under the highest, and with nitrogen can put it further. Its conduction edge passes over up to as many empty levels that are spread over fewer than ten atoms.", "run_times": ["r²SCAN and HSE06 on the channel's crystal (4 atoms): 11 s on 16 vCPUs (Intel Xeon).", "melt, quench and vibrations of the glass with PET-MAD, 6 runs (114 atoms): 3,104 to 4,281 s each on 4 vCPUs (AMD EPYC).", "r²SCAN relaxation of the glass in the DFT code, 6 runs (114 atoms): 205 to 747 s each on 16 vCPUs (Intel Xeon).", "levels of the glass in the DFT code, once with HSE06 and twice with dielectric-dependent PBE0, 6 runs (114 atoms): 409 to 640 s each on 16 vCPUs (AMD EPYC).", "melt and quench of the insulator on the channel with PET-MAD, 10 runs (295 atoms): 1,463 to 2,541 s each on 16 vCPUs (AMD EPYC).", "r²SCAN relaxation of the stack in the DFT code, 10 runs (385 atoms): 346 to 1,913 s each on 16 vCPUs (AMD EPYC, Intel Xeon)."]}